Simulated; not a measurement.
{"material": "amorphous Hf₀.₇Al₀.₃O₁.₁₃N₀.₄₈ on monolayer MoTe₂", "family": "amorphous insulators on monolayer channels", "design": {"channel": "MoTe2", "host": "Hf", "guest": "Al", "share": 0.3, "nitrogen": 0.3}, "what": "one cell of amorphous Hf₀.₇Al₀.₃O₁.₁₃N₀.₄₈", "formula": "Al12Hf29N20O46", "method": "Quenched from the melt with the learned potential PET-MAD, which also gave the vibrations, and relaxed with its cell in r²SCAN (our DFT code). The gap with vibrations is from one snapshot, so its difference from the gap at rest is noisy. A gap is at Γ. It passes over one filled level for every 20 anions, and up to as many empty ones that are spread over fewer than ten atoms. The optical permittivity is from r²SCAN in VASP.", "check_against_measurements": {"summary": "This method failed its check, against 20 barriers for holes by photoemission on MoS₂ and WS₂ of one or more layers. A change of insulator was 1.31 eV off (root mean square), where 0.5 was allowed and predicting no change gives 1.28. The values were 1.0 eV off, and the worst, one each of TiO₂ and ZnO, 2.5 eV. Three changes of channel on silica were 0.95 eV off, against 0.57. Six conduction edges by internal photoemission were from 0.4 eV too low to 1.4 eV too high. These figures are from before hydrogen was tethered to the anions in the melt. The channel's gap, which the barrier for electrons subtracts, is unchecked, as are the density, the permittivity and the bonds.", "properties": {}}, "caveats": ["By our own rule, a cell is partly crystallised if its cations' strongest Bragg peak is over half a perfect crystal's. Glassy ones have 0.15 to 0.4 of it, and some lie between.", "The hybrid's gaps of these glasses can miss those of real films by about 2 eV either way. Silica's is 9.9 eV against a measured 8.9 (Afanas'ev and Stesmans, 2000)."], "quench_ps": 14.1, "partly_crystallised": false, "density_g_cm3": 8.307, "optical_permittivity_zz": 4.827, "gap_ev": {"r2scan": 3.501, "hse06": 4.396, "dielectric_dependent_pbe0": 4.791, "dielectric_dependent_pbe0_with_vibrations": 4.742}, "cations": {"Al": {"anions_around": 4.083, "median_bond_angstrom": 1.818}, "Hf": {"anions_around": 6.414, "median_bond_angstrom": 2.138}}, "largest_force_left_ev_angstrom": 0.046, "structure_from_learned_potential": {"lattice_angstrom": [[10.92, 0.0, 0.0], [0.0, 10.92, 0.0], [0.0, 0.0, 10.92]], "sites_fractional": [["Al", 0.1013, 0.3702, 0.2032], ["O", 0.1981, 0.3369, 0.6642], ["O", 0.3414, 0.2862, 0.8626], ["Al", 0.5396, 0.8922, 0.8447], ["Hf", 0.5663, 0.636, 0.8591], ["O", 0.9582, 0.3538, 0.1401], ["N", 0.6633, 0.7062, 0.284], ["Hf", 0.6903, 0.1765, 0.9892], ["O", 0.1905, 0.8307, 0.2458], ["O", 0.1668, 0.6816, 0.0641], ["O", 0.6512, 0.1233, 0.1791], ["O", 0.4812, 0.333, 0.6631], ["O", 0.8517, 0.8427, 0.8747], ["N", 0.3091, 0.3004, 0.435], ["Hf", 0.7839, 0.3959, 0.2017], ["Al", 0.703, 0.5902, 0.4111], ["Hf", 0.5488, 0.6199, 0.1432], ["O", 0.3823, 0.5087, 0.1779], ["Al", 0.7684, 0.2188, 0.7097], ["Hf", 0.4174, 0.2088, 0.5426], ["O", 0.048, 0.8537, 0.562], ["Al", 0.8098, 0.7208, 0.1961], ["Hf", 0.4507, 0.093, 0.1499], ["Hf", 0.9001, 0.3166, 0.467], ["O", 0.3176, 0.5367, 0.3912], ["O", 0.5528, 0.2455, 0.4141], ["O", 0.7527, 0.6098, 0.5724], ["Hf", 0.3739, 0.3756, 0.0319], ["N", 0.2673, 0.5017, 0.9099], ["O", 0.0388, 0.1189, 0.1863], ["N", 0.2598, 0.5668, 0.6194], ["N", 0.7608, 0.344, 0.0108], ["Hf", 0.86, 0.0375, 0.2079], ["Hf", 0.8165, 0.7262, 0.7169], ["O", 0.3598, 0.7575, 0.3659], ["Hf", 0.9217, 0.0003, 0.555], ["O", 0.097, 0.6478, 0.4522], ["N", 0.2808, 0.0749, 0.2338], ["N", 0.7371, 0.5505, 0.8072], ["Hf", 0.1217, 0.1218, 0.3587], ["Al", 0.8059, 0.501, 0.96], ["O", 0.5553, 0.7984, 0.4965], ["Al", 0.5984, 0.8553, 0.341], ["Hf", 0.9561, 0.2796, 0.962], ["Hf", 0.0914, 0.186, 0.7147], ["Hf", 0.9079, 0.4612, 0.7199], ["O", 0.6094, 0.457, 0.2287], ["Hf", 0.1435, 0.7166, 0.6486], ["N", 0.692, 0.9911, 0.3956], ["N", 0.0167, 0.1675, 0.5319], ["Hf", 0.434, 0.1334, 0.8461], ["Hf", 0.1109, 0.5957, 0.9113], ["Al", 0.3208, 0.966, 0.5805], ["O", 0.1107, 0.5238, 0.2526], ["Hf", 0.1892, 0.4364, 0.4978], ["O", 0.2054, 0.3065, 0.0973], ["N", 0.8441, 0.4876, 0.3596], ["O", 0.6236, 0.9729, 0.9568], ["O", 0.6372, 0.7907, 0.7633], ["O", 0.0059, 0.4412, 0.5547], ["N", 0.989, 0.6401, 0.7305], ["N", 0.8623, 0.0995, 0.007], ["N", 0.0934, 0.1563, 0.9071], ["N", 0.5504, 0.5226, 0.4644], ["N", 0.9674, 0.4697, 0.9112], ["O", 0.0024, 0.0129, 0.729], ["N", 0.3555, 0.0229, 0.984], ["O", 0.4317, 0.7799, 0.8809], ["O", 0.7625, 0.0859, 0.621], ["Hf", 0.2798, 0.8185, 0.9851], ["N", 0.9221, 0.2701, 0.7692], ["O", 0.6439, 0.1946, 0.8112], ["Hf", 0.3302, 0.4427, 0.7476], ["Hf", 0.4484, 0.4002, 0.3335], ["O", 0.9382, 0.7175, 0.2949], ["O", 0.0774, 0.3102, 0.3519], ["O", 0.429, 0.2774, 0.194], ["O", 0.1208, 0.9309, 0.0118], ["O", 0.5068, 0.9982, 0.7311], ["O", 0.7991, 0.8575, 0.5927], ["O", 0.5222, 0.5088, 0.986], ["O", 0.8035, 0.5758, 0.1077], ["O", 0.503, 0.2138, 0.0005], ["O", 0.4819, 0.5699, 0.7106], ["O", 0.3137, 0.8095, 0.6126], ["Al", 0.7384, 0.8626, 0.9945], ["Hf", 0.2625, 0.6496, 0.2348], ["O", 0.2907, 0.1021, 0.6716], ["N", 0.8264, 0.875, 0.1335], ["Hf", 0.9781, 0.9857, 0.9094], ["N", 0.9706, 0.9877, 0.3632], ["Hf", 0.6237, 0.4664, 0.6262], ["O", 0.1834, 0.758, 0.8334], ["Hf", 0.064, 0.8292, 0.3781], ["Al", 0.3216, 0.9185, 0.31], ["Hf", 0.4093, 0.6614, 0.5165], ["Al", 0.9868, 0.575, 0.3529], ["N", 0.768, 0.3494, 0.6006], ["O", 0.3943, 0.732, 0.1198], ["O", 0.4807, 0.935, 0.2554], ["O", 0.801, 0.2329, 0.3205], ["Al", 0.6601, 0.1469, 0.3448], ["O", 0.641, 0.7275, 0.0128], ["O", 0.2257, 0.9719, 0.4423], ["Hf", 0.1855, 0.1008, 0.0654], ["Hf", 0.6305, 0.9493, 0.5752], ["O", 0.4551, 0.0276, 0.5084]]}, "structure_after_r2scan": {"lattice_angstrom": [[10.778, -0.052, 0.156], [-0.052, 10.886, -0.045], [0.156, -0.045, 11.103]], "sites_fractional": [["Al", 0.0996, 0.3701, 0.2022], ["O", 0.1925, 0.3401, 0.6678], ["O", 0.3492, 0.2896, 0.863], ["Al", 0.5397, 0.8934, 0.8469], ["Hf", 0.5626, 0.6348, 0.8624], ["O", 0.9581, 0.3549, 0.1386], ["N", 0.6628, 0.706, 0.2846], ["Hf", 0.6961, 0.175, 0.9939], ["O", 0.1917, 0.8287, 0.2424], ["O", 0.1658, 0.6807, 0.0631], ["O", 0.6545, 0.1247, 0.1797], ["O", 0.4805, 0.3282, 0.6615], ["O", 0.852, 0.8413, 0.8755], ["N", 0.3027, 0.2944, 0.4368], ["Hf", 0.7833, 0.3947, 0.2027], ["Al", 0.7016, 0.5925, 0.4116], ["Hf", 0.5519, 0.6207, 0.1441], ["O", 0.3823, 0.5079, 0.1778], ["Al", 0.7686, 0.2179, 0.7119], ["Hf", 0.413, 0.2073, 0.5428], ["O", 0.0492, 0.8533, 0.5623], ["Al", 0.8133, 0.7213, 0.1972], ["Hf", 0.4519, 0.0915, 0.1486], ["Hf", 0.8968, 0.3168, 0.4673], ["O", 0.3148, 0.5329, 0.389], ["O", 0.5489, 0.2442, 0.4108], ["O", 0.7489, 0.6129, 0.5716], ["Hf", 0.3789, 0.3767, 0.0319], ["N", 0.2702, 0.5044, 0.9088], ["O", 0.0402, 0.1235, 0.1889], ["N", 0.2605, 0.5675, 0.6185], ["N", 0.7614, 0.3447, 0.0142], ["Hf", 0.8619, 0.0351, 0.2143], ["Hf", 0.8158, 0.7271, 0.7174], ["O", 0.3596, 0.7551, 0.3614], ["Hf", 0.9211, 0.0011, 0.5543], ["O", 0.0975, 0.646, 0.4493], ["N", 0.2797, 0.0715, 0.23], ["N", 0.7371, 0.5507, 0.8074], ["Hf", 0.1256, 0.126, 0.355], ["Al", 0.8038, 0.502, 0.9616], ["O", 0.5556, 0.798, 0.4938], ["Al", 0.601, 0.8571, 0.3408], ["Hf", 0.962, 0.2808, 0.9618], ["Hf", 0.0909, 0.1823, 0.7124], ["Hf", 0.9078, 0.4592, 0.7233], ["O", 0.6077, 0.4571, 0.2306], ["Hf", 0.1431, 0.7175, 0.6507], ["N", 0.6977, 0.9917, 0.3931], ["N", 0.0136, 0.1706, 0.5318], ["Hf", 0.4482, 0.1409, 0.8488], ["Hf", 0.1121, 0.5979, 0.9118], ["Al", 0.3152, 0.9648, 0.5724], ["O", 0.1083, 0.5252, 0.2467], ["Hf", 0.186, 0.4355, 0.5008], ["O", 0.2054, 0.3071, 0.0949], ["N", 0.8415, 0.4878, 0.3596], ["O", 0.6251, 0.9723, 0.9579], ["O", 0.6362, 0.7886, 0.7665], ["O", 0.0014, 0.4424, 0.5546], ["N", 0.9885, 0.6403, 0.7329], ["N", 0.8679, 0.0977, 0.007], ["N", 0.0993, 0.1548, 0.9029], ["N", 0.5482, 0.521, 0.4659], ["N", 0.9673, 0.4708, 0.9104], ["O", 0.9967, 0.0128, 0.7267], ["N", 0.3599, 0.0242, 0.9852], ["O", 0.43, 0.7799, 0.8827], ["O", 0.7577, 0.0877, 0.6193], ["Hf", 0.2784, 0.8192, 0.9877], ["N", 0.9203, 0.2683, 0.775], ["O", 0.6448, 0.1931, 0.8179], ["Hf", 0.329, 0.4429, 0.747], ["Hf", 0.4454, 0.397, 0.3321], ["O", 0.9392, 0.7191, 0.296], ["O", 0.0756, 0.3136, 0.35], ["O", 0.426, 0.2767, 0.1934], ["O", 0.1184, 0.9322, 0.0141], ["O", 0.5095, 0.9983, 0.7341], ["O", 0.7969, 0.8582, 0.5945], ["O", 0.5275, 0.5068, 0.9898], ["O", 0.8011, 0.5778, 0.1078], ["O", 0.5058, 0.2163, 0.0044], ["O", 0.4827, 0.5652, 0.7163], ["O", 0.314, 0.8104, 0.6083], ["Al", 0.7388, 0.8623, 0.9972], ["Hf", 0.2612, 0.6475, 0.2328], ["O", 0.2798, 0.1003, 0.6597], ["N", 0.8246, 0.8753, 0.1348], ["Hf", 0.9816, 0.9845, 0.9065], ["N", 0.974, 0.9873, 0.3639], ["Hf", 0.6235, 0.4689, 0.6249], ["O", 0.1814, 0.7626, 0.8345], ["Hf", 0.0672, 0.8293, 0.3806], ["Al", 0.3223, 0.9157, 0.3044], ["Hf", 0.4076, 0.6611, 0.5092], ["Al", 0.9866, 0.5763, 0.3512], ["N", 0.7685, 0.3491, 0.6068], ["O", 0.3957, 0.7314, 0.118], ["O", 0.4841, 0.937, 0.2569], ["O", 0.801, 0.234, 0.3214], ["Al", 0.6584, 0.1455, 0.3437], ["O", 0.6399, 0.7274, 0.0122], ["O", 0.227, 0.9688, 0.4362], ["Hf", 0.1865, 0.1014, 0.0622], ["Hf", 0.6283, 0.9488, 0.5763], ["O", 0.4577, 0.0267, 0.5116]]}, "run_times": ["r²SCAN and HSE06 on the channel in our DFT code, 2 runs (3 to 12 atoms): 17 to 235 s each on 16 vCPUs (AMD EPYC, Intel Xeon).", "melt, quench and vibrations of the glass with PET-MAD, 6 runs (107 atoms): 2,194 to 2,642 s each on 4 vCPUs (AMD EPYC).", "r²SCAN relaxation of the glass in our DFT code, 6 runs (107 atoms): 105 to 337 s each on 16 vCPUs (AMD EPYC, Intel Xeon).", "levels of the glass in our DFT code, once with HSE06 and twice with dielectric-dependent PBE0, 6 runs (107 atoms): 525 to 742 s each on 16 vCPUs (AMD EPYC, Intel Xeon).", "melt and quench of the film with PET-MAD, 16 runs (160 atoms): 1,606 to 3,348 s each on 4 vCPUs (AMD EPYC, Intel Xeon).", "relaxation of the sheet on the film with PET-MAD and D3, 16 runs (196 atoms): 418 to 802 s each on 4 vCPUs (AMD EPYC, Intel Xeon).", "r²SCAN+rVV10 relaxation of the stack in our DFT code, 16 runs (196 atoms): 125 to 817 s each on 16 vCPUs (AMD EPYC, Intel Xeon)."]}